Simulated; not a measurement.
{"formula": "Zr2NiAl3", "space_group": "R-3m", "property": "orbital make-up of the electronic states", "method": {"name": "r²SCAN, with Löwdin's projections of the states", "program": "our DFT code", "known_error": "In our tests on 61 crystals, our DFT code and VASP agreed within 0.05 eV on a centre and 1 point on a share nine times in ten, but another choice of orbitals often changes a share by 10 to 60% of itself, and typically moves a centre by 0.1 eV, or by 0.3 for an early metal's d and 0.7 for a metal's p."}, "notes": ["Our DFT code projects the states on free atoms' orbitals, made orthogonal by Löwdin's method, and our own script averages over energy, so counts and shares are approximate.", "A shell's centre is the mean energy of the middle 80% of its filled states, over all its element's atoms, and its marks are the means around their 10% and 90% points. Its count includes its share of the bonds, so a formally empty shell has one too.", "Energies are from the Fermi level, and states are counted down to −12 eV, or −17 for Zr 4d and Al 3p. A shell may have gaps between its marks, so its centre is a mean and needn't be a level. Weight in a distant band can pull a mark far out, and the centre too.", "Densities of states are of both spins, and are converged to about 5%, except beside narrow peaks and in dips. Those at the Fermi level are averaged over about 0.1 eV, so beside a steep edge they take in its tail.", "The rest of the states lies in shells that aren't named, such as most elements' outer s, or in no orbital, as between the atoms. Most metals' empty p shells aren't projected on, so their neighbours' counts and shares take in part of that weight."], "caution": "The crystal's structure or ground state is in some doubt; see the notes after the results.", "values": {"filled_shells": {"Zr 4d": {"electrons_per_atom": 3.1, "centre_eV": -1.67, "lower_mark_eV": -4.6, "upper_mark_eV": -0.2}, "Ni 3d": {"electrons_per_atom": 8.8, "centre_eV": -2.02, "lower_mark_eV": -3.1, "upper_mark_eV": -0.9}, "Al 3p": {"electrons_per_atom": 2.4, "centre_eV": -3.19, "lower_mark_eV": -7.0, "upper_mark_eV": -0.8}}, "states_at_the_fermi_level_per_eV_per_atom": 0.27, "mean_states_per_eV_per_atom_in_ranges_from_the_fermi_level": {"−1.5 to 0 eV": 0.86, "−0.3 to 0 eV": 0.73, "0 to 0.3 eV": 0.35, "0 to 1.5 eV": 0.45}, "shares_at_the_fermi_level_percent": {"Zr 4d": 61, "Al 3p": 16, "Ni 3d": 12, "the rest": 11}, "states_at_the_fermi_level_per_eV_per_atom_of_its_element": {"Zr 4d": 0.49, "Ni 3d": 0.2, "Al 3p": 0.085}}, "structure": {"cell": {"a": 5.257, "c": 12.473}, "sites": [["Zr", "6c", 0, 0, 0.3734], ["Ni", "3a", 0, 0, 0], ["Al", "9d", 0.5, 0, 0.5]], "relaxed_in": "r²SCAN", "starting_structure": "a calculated one from the Materials Project"}, "ground_state": {"method": "r²SCAN", "program": "our DFT code", "energy_above_hull_meV_per_atom": 8, "magnetic_order": "antiferromagnetic"}, "notes_on_the_results": {"notes": ["Within 1.5 eV of the Fermi level the density of states, per eV and atom and averaged over about 0.1 eV, is highest (1.08) at −1.35 eV. Within 1.5 eV of the Fermi level it is lowest (0.24) at +0.05 eV.", "The remaining notes are on the crystal's structure and ground state.", "DFT often gives a metal weak moments that the real one lacks, so this one's may not be real."]}, "run_times": {"this_property": ["Our DFT code, r²SCAN single point with density of states (12 atoms, 8×8×8 k-mesh, 15×15×15 k-mesh for the density of states, spin-polarised): 44 s on 16 vCPUs (AMD EPYC)."]}}